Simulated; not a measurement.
{"formula": "Ba2SrInO", "space_group": "P4/mmm", "property": "orbital make-up of the electronic states", "method": {"name": "r²SCAN+rVV10, with Löwdin's projections of the states", "program": "our DFT code", "known_error": "In our tests on 61 crystals, our DFT code and VASP agreed within 0.05 eV on a centre and 1 point on a share nine times in ten, but another choice of orbitals often changes a share by 10 to 60% of itself, and typically moves a centre by 0.1 eV, or by 0.3 for an early metal's d and 0.7 for a metal's p."}, "notes": ["Our DFT code projects the states on free atoms' orbitals, made orthogonal by Löwdin's method, and our own script averages over energy, so counts and shares are approximate.", "A shell's centre is the mean energy of the middle 80% of its filled states, over all its element's atoms, and its marks are the means around their 10% and 90% points. Its count includes its share of the bonds, so a formally empty shell has one too.", "What a shell has below the lowest energy that is counted, as in the 2s bands of N, O and F, is left out, so its count can be short.", "Energies are from the Fermi level, and states are counted down to −12 eV, or −17 for Ba 5p and In 5s. A shell may have gaps between its marks, so its centre is a mean and needn't be a level. Weight in a distant band can pull a mark far out, and the centre too.", "Densities of states are of both spins, and are converged to about 5%, except beside narrow peaks and in dips. Those at the Fermi level are averaged over about 0.1 eV, so beside a steep edge they take in its tail.", "The rest of the states lies in shells that aren't named, such as most elements' outer s, or in no orbital, as between the atoms. Most metals' empty p shells aren't projected on, so their neighbours' counts and shares take in part of that weight.", "The empty d shells of Ba and Sr are projected on for the shares, and not for the counts.", "The d shells of Ba and Sr are wide enough to take in part of the neighbours' states, so their weight at the Fermi level can be too high.", "These states are calculated without spin–orbit coupling, which would split Ba 5p and In 5p."], "caution": "The crystal's structure or ground state is in some doubt; see the notes after the results.", "structure": {"cell": {"a": 5.538, "c": 5.075}, "sites": [["Ba", "2e", 0, 0.5, 0.5], ["Sr", "1a", 0, 0, 0], ["In", "1c", 0.5, 0.5, 0], ["O", "1b", 0, 0, 0.5]], "relaxed_in": "r²SCAN+rVV10", "starting_structure": "a calculated one from the Alexandria database"}, "values": {"filled_shells": {"Ba 5p": {"electrons_per_atom": 5.9, "centre_eV": -13.91, "lower_mark_eV": -14.3, "upper_mark_eV": -13.6}, "In 5s": {"electrons_per_atom": 1.6, "centre_eV": -4.83, "lower_mark_eV": -5.2, "upper_mark_eV": -4.3}, "In 5p": {"electrons_per_atom": 3.3, "centre_eV": -0.72, "lower_mark_eV": -1.4, "upper_mark_eV": -0.2}, "O 2p": {"electrons_per_atom": 5.4, "centre_eV": -3.77, "lower_mark_eV": -4.3, "upper_mark_eV": -3.2}}, "states_at_the_fermi_level_per_eV_per_atom": 0.36, "mean_states_per_eV_per_atom_in_ranges_from_the_fermi_level": {"−1.5 to 0 eV": 0.62, "−0.3 to 0 eV": 0.66, "0 to 0.3 eV": 0.42, "0 to 1.5 eV": 0.44}, "shares_at_the_fermi_level_percent": {"In 5p": 42, "Ba 5d": 36, "Sr 4d": 14, "In 5s": 1, "the rest": 7}, "states_at_the_fermi_level_per_eV_per_atom_of_its_element": {"Ba 5d": 0.33, "Sr 4d": 0.25, "In 5s": 0.01, "In 5p": 0.77, "O 2p": 0.003}}, "ground_state": {"method": "r²SCAN+rVV10", "program": "our DFT code", "energy_above_hull_meV_per_atom": 31, "magnetic_order": "antiferromagnetic"}, "notes_on_the_results": {"notes": ["Within 1.5 eV of the Fermi level the density of states, per eV and atom and averaged over about 0.1 eV, is highest (0.89) at −0.55 eV. It stays above half of that from −1.38 to −0.08 eV. Within 1.5 eV of the Fermi level it is lowest (0.11) at +0.55 eV.", "The remaining notes are on the crystal's structure and ground state.", "Only some starts reach its moments, and DFT often gives such a metal moments that the real one lacks, so this one's may not be real."]}, "run_times": {"this_property": ["Our DFT code, r²SCAN+rVV10 single point with density of states, 2 runs (10 atoms, 196 k-points, 1,008-point k-mesh for the density of states, spin-polarised): 24 to 57 s each on 16 vCPUs.", "Of these, the runs added for the analysis of the shells (methods run: r²SCAN+rVV10) used 6.4 vCPU-minutes.", "Of these, the runs added for the analysis of the Fermi level (methods run: r²SCAN+rVV10) used 15 vCPU-minutes.", "A calculation may also rest on runs that weren't added for it."]}}